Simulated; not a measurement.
{"formula": "Y5RuSn2", "space_group": "Pnma", "property": "electric field gradients and quadrupole couplings", "method": {"name": "r²SCAN", "program": "dft", "known_error": "In our tests on 74 crystals, 83 quadrupole couplings of various elements lay typically 10% from the measured ones, and within 25% four times in five, though small ones can be far off."}, "notes": ["The gradients are for atoms at rest. Vzz is the tensor's principal value of largest size. A coupling is the size of eQVzz/h, for the isotope's tabulated quadrupole moment Q (Stone, IAEA, INDC(NDS)-0833, 2021). A site's number counts its element's sites in the structure's order.", "Spin–orbit coupling is left out, which can move the gradients at and beside Sn. In our tests it moved some heavy elements' by next to nothing, and Bi's in Bi₂Se₃ by over half."], "caution": "Some of these results are doubtful; see the notes after them.", "structure": {"cell": {"a": 12.21, "b": 9.061, "c": 7.838}, "sites": [["Y", "4c", 0.0022, 0.25, 0.0363], ["Y", "4c", 0.1972, 0.25, 0.6264], ["Y", "4c", 0.2892, 0.25, 0.1502], ["Y", "8d", 0.0696, 0.529, 0.3199], ["Ru", "4c", 0.008, 0.25, 0.4354], ["Sn", "8d", 0.1691, 0.0043, 0.9244]], "relaxed_in": "r²SCAN", "starting_structure": "a guess, made by putting other elements into another crystal's structure, and relaxing or resizing it with learned potentials"}, "values": {"sites": {"Y1": {"Vzz_1e21_V_per_m2": 4.53, "asymmetry": 0.87}, "Y2": {"Vzz_1e21_V_per_m2": -2.21, "asymmetry": 0.47}, "Y3": {"Vzz_1e21_V_per_m2": -3.11, "asymmetry": 0.14}, "Y4": {"Vzz_1e21_V_per_m2": -4.46, "asymmetry": 0.52}, "Ru": {"Vzz_1e21_V_per_m2": -9.8, "asymmetry": 0.71, "Vzz_axis": "at 77° to its shortest bond (to Y)", "isotope": "101Ru", "quadrupole_coupling_size_MHz": 109, "highest_NQR_line_MHz": 30.3}, "Sn": {"Vzz_1e21_V_per_m2": 7.44, "asymmetry": 0.34}}}, "ground_state": {"method": "r²SCAN", "program": "dft", "energy_above_hull_meV_per_atom": 0, "magnetic_order": "none"}, "notes_on_the_results": {"notes": ["By Löwdin's projections, Ru's d orbitals hold 7.62 electrons, and dxy + dx²−y² − (dxz + dyz)/2 − dz² is +0.01, with z along the axis of Vzz. These counts move charge from anions to cations, so they compare only between sites with like neighbours, and to about 0.03 electron. A positive imbalance makes Vzz more positive, but uneven p orbitals, which aren't counted, often outweigh it.", "At Y1, Y2, Y3, Y4 and Sn, a coarser mesh of k-points may change the gradient by up to a quarter, or by 0.04 × 10²¹ V/m² where it is small.", "Where the asymmetry is near 1, Vzz's sign and axis say little."]}, "run_times": {"this_property": ["r²SCAN single point with electric field gradients, 2 runs (32 atoms): 46 s (72 k-points) and 61 s (120 k-points) on 16 vCPUs (Intel Xeon).", "r²SCAN single point (32 atoms, 96 k-points): 1.8 min on 16 vCPUs (Intel Xeon).", "Together these used 57 vCPU-minutes."]}}